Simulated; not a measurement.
{"conductor": "MoSi2 (C11b)", "grain_boundary": "asymmetric 91° boundary (9 -1 2)/(0 1 -5)", "series": ["Asymmetric high-angle grain boundaries in MoSi2 (C11b)"], "method_of_the_energies": "Plane-wave PAW DFT in our DFT code, at 0 K, without vibrations or spin–orbit coupling. The periodic cell has 273 atoms, and two boundaries about 16 Å apart, which an inversion makes alike. r²SCAN relaxed its atoms (to 0.015 eV/Å, on a coarser mesh, and without the program's test for saddles) and its third vector. The energies are single points on a mesh of 18 k-points in the whole zone, in a single layer along the normal, with a Gaussian smearing of 0.15 eV extrapolated to none, and with the search for lower electronic states on. Those in PBEsol and RPBE are on r²SCAN's structures, scaled evenly to each method's own bulk volume. The plane waves fade out smoothly around 450 eV in r²SCAN, 450 eV in PBEsol and 450 eV in RPBE. The boundary's energy is the excess over the perfect crystal, strained as each grain is, on the same k-points in the plane, so that much of their error cancels.", "method_of_the_resistance": "Landauer transmission at zero bias between two semi-infinite perfect crystals, from plane-wave PAW DFT in our DFT code, in r²SCAN, PBEsol and LAK (the meta-GGA of Lebeda, Aschebrock and Kümmel), all on one structure. The junction's potential comes from a slab of 481 atoms, with about 20 Å or more of each crystal, k-points that span 38 Å or more, a Gaussian smearing of 0.1 eV and no search for lower electronic states. Each crystal's potential comes from a bulk run of its own. The plane waves fade out smoothly around 450 eV in r²SCAN, 300 eV in PBEsol and 570 eV in LAK. The conductance per area, G, is averaged over the electrons' energies at 300 K, with the atoms at rest, and is summed over 114 inequivalent k-points in r²SCAN, on a fixed mesh of 16×14. With G₁ and G₂ the perfect crystals' ballistic conductances, the specific resistance is 1/G − (1/G₁ + 1/G₂)/2, a formula that takes the arriving electrons' directions to be randomised. 1 fΩ m² is 10⁻¹⁵ Ω m². The junction is one boundary of the periodic cell, cut midway to the next on each side, and not relaxed again. The program's second, refined self-consistent run was left out.", "structure_found_by": "Learned potentials only proposed the structures. 4 independent searches, and one more from their best, made 10,861 trials on the learned PET-MAD-XS, many with annealing, that varied the grains' slide and the boundary's number of atoms, and exchanged unlike atoms, at the crystal's own composition. The learned PET-MAD ranked the best, and another learned potential annealed the lowest again. r²SCAN relaxed 25 candidates, and this is the lowest that ended soundly, as the relaxation's mesh ranked them. No larger repeat was tried, and the search kept the boundary to a layer about 10 Å thick.", "tests": "These tests began from our usual meshes, which have a single layer of k-points along the normal. We tested one randomly drawn high-angle boundary in each of nine conductors, in r²SCAN. Grains about 1.7 times as thick changed the energy by at most 3%. Outside MoSi2, they changed the resistance by 4% in Cu and by under 2% in the rest. In six, 18 Å of each crystal in place of 11, and a finer sum over k-points, each changed the resistance by under 1%. MoSi2's changed by 7% with a longer slab and by 2% with a finer sum. Searches twice as long, from other seeds, changed the energy by at most 1.9% for eight boundaries in elemental metals and eight in compounds, but two of their resistances by 5 and 9%. For one boundary each in CoAl, RhAl, IrAl, NiSi and NiSi2, 22 Å of each crystal in place of 15 changed the resistance by at most 0.4%, though a crystal's potential had strayed by up to 0.5 eV. On 15 ordered grain boundaries in 11 conductors, 25 Å of each crystal in the slab changed the resistance by at most 0.5%. As a second code, SIESTA with TBtrans repeated 21 of our smaller general boundaries and faults in PBEsol, on the same structures and by the same formula. Of those, 9 had guests, and all were drawn at random. Our DFT code's whole resistance differed from SIESTA's by a median 0.9%, and by at most 19%.", "lab_check": "We found no usable measurement of the resistance of a boundary or fault in such a compound. On elemental metals' clean boundaries this method missed its lab check, as in earlier studies, since real polycrystals resisted up to several times as much. These energies haven't been compared with measurements.", "geometry": {"chosen": "At random, from the boundaries with unlike planes on the two sides that fit a small periodic cell, are turned by over 15° and lie over 10° from a symmetric one. It stands for a general boundary, but isn't a draw from a real film's.", "lower grain": {"plane": "(9 -1 2)", "along_x": "[0 -2 -1]"}, "upper grain": {"plane": "(0 1 -5)", "along_x": "[-3 -5 -1]"}, "disorientation_deg": 91, "that_smallest_equivalent_rotation's_axis_from_the_boundary's_normal_deg": 53, "largest_strain_of_either_grain_in_the_plane_percent": 0.15, "r²SCAN_lattice_constants_A": [3.202, 3.202, 7.818]}, "doubts": ["Some of these results are doubtful; see the notes after them."], "energy_J_m2": {"r²SCAN": 2.23, "PBEsol": 2.24, "RPBE": 2.01}, "resistance": {"r²SCAN": {"specific_resistance_fOhm_m2": 22.2, "conductance_per_fOhm_m2": 0.03293, "perfect_crystal's_ballistic_conductance_per_fOhm_m2": {"lower grain": 0.111, "upper grain": 0.135}, "percent_of_channels_reflected": {"lower grain": 70.5, "upper grain": 75.5}, "percent_that_must_reflect_for_want_of_a_channel_at_the_same_wavevector_of_this_cell": {"lower grain": 9.0, "upper grain": 24.0}, "change_in_the_resistance_on_every_other_k_point_percent": 1.7}, "PBEsol": {"specific_resistance_fOhm_m2": 18.9, "conductance_per_fOhm_m2": 0.03804, "perfect_crystal's_ballistic_conductance_per_fOhm_m2": {"lower grain": 0.121, "upper grain": 0.153}, "percent_of_channels_reflected": {"lower grain": 68.7, "upper grain": 75.1}, "percent_that_must_reflect_for_want_of_a_channel_at_the_same_wavevector_of_this_cell": {"lower grain": 6.0, "upper grain": 25.0}, "change_in_the_resistance_on_every_other_k_point_percent": -0.5}, "LAK": {"specific_resistance_fOhm_m2": 25.3, "conductance_per_fOhm_m2": 0.02906, "perfect_crystal's_ballistic_conductance_per_fOhm_m2": {"lower grain": 0.102, "upper grain": 0.117}, "percent_of_channels_reflected": {"lower grain": 71.5, "upper grain": 75.3}, "percent_that_must_reflect_for_want_of_a_channel_at_the_same_wavevector_of_this_cell": {"lower grain": 14.0, "upper grain": 26.0}, "change_in_the_resistance_on_every_other_k_point_percent": -0.5}}, "its_range_across_methods_as_percent_of_their_mean": 28.7, "resistivity_that_one_such_boundary_across_a_line_every_10_nm_would_add_uOhm_cm": {"r²SCAN": 222, "PBEsol": 189, "LAK": 253}, "resistance_over_that_of_a_wall_that_scatters_every_electron_at_random": {"r²SCAN": 2.7, "PBEsol": 2.6, "LAK": 2.8}, "copper_by_the_same_methods": {"of": "the mean of six asymmetric high-angle grain boundaries", "specific_resistance_fOhm_m2": {"r²SCAN": 0.185, "PBEsol": 0.184, "LAK": 0.19}, "this_one's_over_that": {"r²SCAN": 120, "PBEsol": 100, "LAK": 130}}, "another_form_of_this_boundary": {"about": "In r²SCAN, the highest form on which one of the searches ended, as the relaxation's mesh ranked them.", "energy_J_m2": 2.3, "specific_resistance_fOhm_m2": 33.0}, "the_boundary": {"about": "In r²SCAN, against the perfect crystal with as many atoms. An atom is disturbed if its dozen or so nearest neighbours lie, as a root mean square, over 0.26 Å from their places on either side, where one of the wrong element counts as missing.", "repeat's_area_A2": 113.9, "excess_volume_A3_per_A2": 0.38, "disturbed_atoms_per_nm2": 40.4, "thickness_of_their_layer_A": 6.1, "change_in_pairs_within_2.92_A_per_nm2": {"Si–Si": -8.8, "Si–Mo": -19.3, "Mo–Mo": 2.6}, "shortest_distances_A": {"Si–Si": {"here": 2.35, "in_the_bulk": 2.58}, "Si–Mo": {"here": 2.42, "in_the_bulk": 2.6}, "Mo–Mo": {"here": 2.68, "in_the_bulk": 3.2}}, "roomiest_hole's_distance_to_its_atoms_A": {"here": 2.18, "in_the_bulk": 1.73}}, "structure": {"repeat_in_the_plane_A": [[10.113, 0.0, 0.0], [-4.0595, 11.2669, 0.0]], "lower_crystal": {"fills_the_heights_below_A": -0.058, "vectors_A": [[-10.113, 0.0, 0.0], [4.0595, -11.2669, 0.0], [2.0259, -2.4532, 0.3521]], "atoms_A": [["Mo", 0.0, 0.0, 0.0], ["Si", -2.032, -1.645, 0.236], ["Si", -4.029, -3.261, 0.468]]}, "atoms_between_A": [["Mo", 0.0, 0.0, 0.0], ["Si", -0.002, 10.463, 0.116], ["Si", 4.024, 9.618, 0.22], ["Mo", -2.038, 8.825, 0.349], ["Si", 2.025, 8.003, 0.446], ["Si", 6.045, 7.174, 0.565], ["Mo", -0.01, 6.363, 0.698], ["Si", 4.053, 5.549, 0.815], ["Si", 8.071, 4.712, 0.942], ["Mo", 2.024, 3.907, 1.107], ["Si", 6.073, 3.1, 1.18], ["Si", -0.007, 2.251, 1.318], ["Mo", 4.036, 1.465, 1.454], ["Si", 8.104, 0.646, 1.513], ["Si", -2.051, 11.09, 1.651], ["Mo", 2.006, 10.262, 1.727], ["Si", 6.081, 9.463, 1.873], ["Si", -0.034, 8.643, 1.976], ["Mo", 4.044, 7.8, 2.057], ["Si", -2.031, 7.01, 2.205], ["Si", 2.008, 6.155, 2.338], ["Mo", 6.057, 5.36, 2.462], ["Si", -0.003, 4.537, 2.586], ["Si", 4.033, 3.709, 2.745], ["Mo", 8.087, 2.891, 2.772], ["Si", 2.026, 2.091, 3.001], ["Si", 6.053, 1.26, 3.04], ["Mo", 0.018, 0.451, 3.19], ["Si", -0.023, 10.927, 3.314], ["Si", 4.046, 10.085, 3.35], ["Mo", -2.014, 9.291, 3.506], ["Si", 1.997, 8.413, 3.549], ["Si", 6.061, 7.646, 3.721], ["Mo", -0.018, 6.804, 3.801], ["Si", 4.067, 5.997, 3.985], ["Si", 8.08, 5.172, 4.092], ["Mo", 2.014, 4.361, 4.334], ["Si", 6.074, 3.563, 4.372], ["Si", -0.036, 2.714, 4.504], ["Si", 8.124, 1.06, 4.658], ["Mo", 4.041, 1.953, 4.744], ["Mo", 1.99, 10.69, 4.829], ["Si", 1.995, 0.307, 4.952], ["Mo", 4.013, 8.242, 5.055], ["Si", 6.129, 9.827, 5.164], ["Si", -0.05, 9.023, 5.229], ["Si", -2.062, 7.504, 5.232], ["Si", 1.931, 6.622, 5.464], ["Mo", 6.122, 5.838, 5.621], ["Si", -0.13, 4.998, 5.7], ["Mo", 8.06, 3.326, 5.793], ["Si", 4.082, 4.317, 5.85], ["Si", 6.217, 1.537, 6.104], ["Si", 1.833, 2.601, 6.247], ["Si", 4.018, 10.401, 6.331], ["Mo", -0.116, 0.868, 6.386], ["Si", 2.104, 8.795, 6.437], ["Si", 0.033, 11.192, 6.607], ["Mo", -1.975, 9.765, 6.705], ["Si", 4.703, 7.312, 7.237], ["Si", 4.123, 2.271, 7.37], ["Si", 6.38, 4.34, 7.571], ["Si", -2.179, 7.358, 7.588], ["Mo", 0.413, 7.773, 7.907], ["Mo", -1.221, 4.996, 7.999], ["Mo", 2.07, 10.624, 8.028], ["Mo", 7.471, 2.167, 8.137], ["Si", -0.192, 2.632, 8.261], ["Si", 1.2, 5.504, 8.4], ["Si", 4.5, 11.216, 8.477], ["Si", 0.995, 0.101, 8.631], ["Si", 2.835, 8.276, 8.641], ["Si", 2.345, 3.012, 8.839], ["Si", 3.911, 5.801, 8.918], ["Si", 5.514, 8.701, 8.961], ["Mo", 3.458, 0.622, 9.256], ["Mo", 6.395, 6.276, 9.319], ["Mo", 4.895, 3.482, 9.414], ["Mo", -2.151, 9.05, 9.426], ["Si", 0.391, 9.583, 9.715], ["Si", 5.925, 1.133, 9.815], ["Si", -1.155, 6.765, 9.842], ["Si", 7.425, 3.946, 9.864], ["Si", -0.153, 4.386, 10.276], ["Si", 1.356, 7.216, 10.309], ["Si", 8.513, 1.617, 10.339], ["Si", 2.928, 10.077, 10.345], ["Mo", 2.375, 4.853, 10.682], ["Mo", 0.911, 2.052, 10.688], ["Mo", 5.465, 10.49, 10.747], ["Mo", 3.923, 7.659, 10.819], ["Si", -2.141, 10.936, 11.151], ["Si", 3.398, 2.433, 11.171], ["Si", 4.904, 5.302, 11.228], ["Si", 6.447, 8.113, 11.229], ["Si", 4.442, 0.105, 11.67], ["Si", -1.125, 8.589, 11.707], ["Si", 7.449, 5.752, 11.719], ["Si", 5.934, 2.932, 11.72], ["Mo", 1.387, 9.027, 12.171], ["Mo", -0.129, 6.201, 12.177], ["Mo", 8.472, 3.409, 12.191], ["Mo", 6.963, 0.589, 12.193], ["Si", 0.879, 3.837, 12.595], ["Si", 9.493, 1.042, 12.61], ["Si", 2.387, 6.67, 12.625], ["Si", 3.92, 9.5, 12.629], ["Si", 1.906, 1.478, 13.089], ["Si", 3.41, 4.292, 13.102], ["Si", 6.46, 9.944, 13.109], ["Si", 4.934, 7.12, 13.132], ["Mo", 4.419, 1.94, 13.561], ["Mo", -1.14, 10.402, 13.571], ["Mo", 5.933, 4.761, 13.575], ["Mo", -2.659, 7.574, 13.581], ["Si", -0.137, 8.037, 14.024], ["Si", 1.378, 10.85, 14.024], ["Si", 6.946, 2.401, 14.036], ["Si", -1.651, 5.222, 14.036], ["Si", 0.886, 5.659, 14.518], ["Si", 2.403, 8.484, 14.522], ["Si", -0.623, 2.85, 14.523], ["Si", 7.976, 0.038, 14.526], ["Mo", 1.897, 3.302, 14.965], ["Mo", 0.387, 0.492, 14.975], ["Mo", 3.409, 6.117, 14.979], ["Mo", 4.928, 8.943, 14.984], ["Si", 2.903, 0.943, 15.427], ["Si", 4.414, 3.76, 15.43], ["Si", -2.665, 9.4, 15.431], ["Si", 5.931, 6.584, 15.44], ["Si", -0.13, 9.845, 15.926], ["Si", 5.441, 1.395, 15.93], ["Si", -1.643, 7.031, 15.933], ["Si", 6.956, 4.215, 15.935], ["Mo", 0.879, 7.483, 16.382], ["Mo", 2.391, 10.304, 16.384], ["Mo", -0.635, 4.67, 16.384], ["Mo", 7.964, 1.857, 16.386]], "upper_crystal": {"fills_the_heights_above_A": 16.611, "vectors_A": [[-1.5134, -2.8167, 0.0], [8.5996, -2.8167, 0.0], [-2.5331, 1.3647, 1.4053]], "atoms_A": [["Mo", 0.878, 7.487, 16.384], ["Si", -0.135, 8.032, 14.028], ["Si", -1.129, 8.568, 11.713]]}}, "notes_on_the_results": {"doubts": ["In r²SCAN, PBEsol and LAK: a crystal has few channels. "]}, "run_times": ["r²SCAN relaxation of the bulk, in our DFT code (3 atoms): 53 s on 16 vCPUs (AMD EPYC).", "r²SCAN relaxation of the two strained crystals, in our DFT code (3 atoms): 28 s on one H200.", "search for the boundary's low forms, on the learned potentials PET-MAD-XS and PET-MAD, 5 runs: 6,236 to 6,305 s each on 32 vCPUs (AMD EPYC, Intel Xeon).", "anneals by molecular dynamics, and relaxations with a learned potential, and not DFT, 3 runs (273 to 288 atoms): 360 to 401 s each on one shared H100.", "r²SCAN relaxation of a form of the boundary, in our DFT code, 25 runs (264 to 288 atoms): 15 to 30 s each on one H100.", "r²SCAN single points of the grains' perfect crystals, in our DFT code, 2 runs (3 atoms): 7 to 11 s each on one H100.", "r²SCAN single point of the bicrystal, in our DFT code, 2 runs (273 to 288 atoms): 80 to 98 s each on one H100.", "PBEsol relaxation of the bulk, in our DFT code (3 atoms): 36 s on 16 vCPUs (AMD EPYC).", "PBEsol single point of the bicrystal, in our DFT code (273 atoms): 35 s on one H100.", "PBEsol single points of the grains' perfect crystals, in our DFT code (3 atoms): 11 s on one H100.", "RPBE relaxation of the bulk, in our DFT code (3 atoms): 35 s on 16 vCPUs (AMD EPYC).", "RPBE single point of the bicrystal, in our DFT code (273 atoms): 40 s on one H100.", "RPBE single points of the grains' perfect crystals, in our DFT code (3 atoms): 11 s on one H100.", "r²SCAN transmission in our DFT code, 2 runs (481 to 488 atoms): 421 to 451 s each on one H100.", "PBEsol transmission in our DFT code (481 atoms): 319 s on one H100.", "LAK transmission in our DFT code (481 atoms): 577 s on one H100."]}